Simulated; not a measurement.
{"formula": "Mg3Pd2Ga7", "space_group": "C2/c", "property": "electric field gradients and quadrupole couplings", "method": {"name": "r²SCAN", "program": "our DFT code", "known_error": "In our tests on 74 crystals, 83 quadrupole couplings of various elements lay typically 10% from the measured ones, and within 25% four times in five, though small ones can be far off."}, "notes": ["The gradients are for atoms at rest. Vzz is the tensor's principal value of largest size. A coupling is the size of eQVzz/h, for the isotope's tabulated quadrupole moment Q (Stone, IAEA, INDC(NDS)-0833, 2021). A site's number counts its element's sites in the structure's order.", "The gradient at Pd is what is left of large parts that cancel. In our repeats of gradients over 0.3 × 10²¹ V/m² that passed our other checks, our DFT code's and VASP's sizes differed by over a quarter at 3 of 36 sites of Pd and 12 of 55 of Pt."], "caution": "Some of these results are doubtful; see the notes after them.", "values": {"sites": {"Mg1": {"Vzz_1e21_V_per_m2": -1.88, "asymmetry": 0.05, "isotope": "25Mg", "quadrupole_coupling_size_MHz": 9.04, "highest_NQR_line_MHz": 2.71}, "Mg2": {"Vzz_1e21_V_per_m2": -2.1, "asymmetry": 0.58, "isotope": "25Mg", "quadrupole_coupling_size_MHz": 10.1, "highest_NQR_line_MHz": 2.86}, "Pd": {"Vzz_1e21_V_per_m2": -2.28, "asymmetry": 0.15, "isotope": "105Pd", "quadrupole_coupling_size_MHz": 36.4, "highest_NQR_line_MHz": 10.9}, "Ga1": {"Vzz_1e21_V_per_m2": -8.95, "asymmetry": 0.1, "Vzz_axis": "at 18° to its shortest bond (to Pd)", "isotope": "69Ga", "quadrupole_coupling_size_MHz": 37.0, "highest_NQR_line_MHz": 18.5}, "Ga2": {"Vzz_1e21_V_per_m2": 6.69, "asymmetry": 0.55, "Vzz_axis": "at 80° to its shortest bond (to Pd)", "isotope": "69Ga", "quadrupole_coupling_size_MHz": 27.7, "highest_NQR_line_MHz": 14.5}, "Ga3": {"Vzz_1e21_V_per_m2": -5.5, "asymmetry": 0.19, "Vzz_axis": "towards a neighbouring Pd", "isotope": "69Ga", "quadrupole_coupling_size_MHz": 22.7, "highest_NQR_line_MHz": 11.4}, "Ga4": {"Vzz_1e21_V_per_m2": -6.09, "asymmetry": 0.76, "Vzz_axis": "at 15° to its shortest bond (to Pd)", "isotope": "69Ga", "quadrupole_coupling_size_MHz": 25.2, "highest_NQR_line_MHz": 13.8}}}, "structure": {"cell": {"a": 9.253, "b": 9.63, "c": 9.514, "beta": 94.04}, "sites": [["Mg", "4e", 0, 0.1299, 0.25], ["Mg", "8f", 0.1834, 0.4418, 0.3031], ["Pd", "8f", 0.2491, 0.2831, 0.8522], ["Ga", "4e", 0, 0.794, 0.25], ["Ga", "8f", 0.0542, 0.3697, 0.0162], ["Ga", "8f", 0.1237, 0.0528, 0.9662], ["Ga", "8f", 0.2139, 0.3361, 0.5926]], "relaxed_in": "r²SCAN", "starting_structure": "a guess, made by putting other elements into another crystal's structure, and relaxing or resizing it with learned potentials"}, "ground_state": {"method": "r²SCAN", "program": "our DFT code", "energy_above_hull_meV_per_atom": 3, "magnetic_order": "none"}, "notes_on_the_results": {"notes": ["By Löwdin's projections, Ga1's p orbital along the axis of Vzz holds 0.85 electrons, and the two across it 0.66 each on average; Ga2's p orbital along the axis of Vzz holds 0.64 electrons, and the two across it 0.88 each on average; Ga4's p orbital along the axis of Vzz holds 0.95 electrons, and the two across it 0.76 each on average. These counts move charge from anions to cations, so they compare only between sites with like neighbours, and to about 0.03 electron. In our tests such counts followed large changes of a gradient, but not always those of about 10%.", "At Mg1, Mg2 and Pd, a coarser mesh of k-points may change the gradient by up to a quarter, or by 0.04 × 10²¹ V/m² where it is small."]}, "run_times": {"this_property": ["Our DFT code, r²SCAN single point with electric field gradients, 2 runs (24 atoms): 19 s (216 k-points) and 35 s (500 k-points) on 16 vCPUs (AMD EPYC).", "Our DFT code, r²SCAN single point (24 atoms, 216 k-points): 74 s on 16 vCPUs (Intel Xeon).", "Together these used 34 vCPU-minutes."]}}